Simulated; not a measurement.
{"material": "amorphous SiO₂/largely crystalline HfO₂ with an oxide layer of 50% Li and 50% P", "family": "dipole layers between amorphous silica and largely crystalline hafnia", "design": {"dopant": "Li", "codopant": "P", "share": 50}, "added_cations_1e14_per_cm2": {"Li": 3.63, "P": 3.63}, "method": "Learned potentials made this structure. NEP89 quenched the two films, and PET-MAD relaxed them, and then, with every mass set to 25 u, melted the middle of the stack at 5000 K, held it at 3200 K for 4.5 ps, cooled it to 1400 K in 9 ps and then to 100 K, and relaxed it. r²SCAN at 500 eV (PAW, Γ point, dipole correction) then relaxed it for up to 12 steps, towards 0.12 eV/Å. Atoms tagged 0 stayed where the potentials put them, and those tagged 2 moved as one body. The undoped stacks' and crystalline oxides' values were calculated beforehand in the DFT code, with the same PAW files. A threshold shift is the vacuum step of a blank, which is the same stack with a layer of HfO₂, less this stack's. In trials with P alone, no chain of bonds joined the silica to the hafnia in 3 of 16 cells. The shift of such a cell is that of two separate faces with the oxide between them, and not of a bonded gate stack.", "check_against_measurements": "This method missed its check: for six elements, differences between mean shifts were 0.32 V off, where 0.25 was allowed and predicting no change gives 0.44. That supports a large change's direction, and not its size. The other quantities are unchecked. No measured shift was compared for Li. No measured shift was compared for P.", "limits": "There is no silicon channel, gate metal or fixed charge, and the layer was put at the interface by hand. The potentials have no explicit long-range electrostatics. PET-MAD's energies favour large dipoles more than r²SCAN's do, so it probably exaggerates differences between layers. The slab's free faces can set its gap. The melt's height is fixed by an assumed volume for each oxide, which the added thickness mostly repeats.", "note": "This is one small glass. Its step scatters from glass to glass by 0.6 to 1.2 V, depending on the layer, so only the mean of many is a prediction. A state's shares are as the DFT code divides it among the atoms, and another division would give other shares.", "zero_of_the_shifts": "The blank only adds HfO₂ to HfO₂, which should shift nothing, yet its vacuum step lies 0.26 ± 0.05 V from that of the stack with no layer, for an unknown cause. So the zero of these shifts is unsure by about that much, and those from the blank were mostly more negative than the measured ones.", "threshold_shift_of_all_cells_V": {"mean": -0.717, "standard_error": 0.1, "cells": 127, "mean_from_the_stack_with_no_layer": -0.445}, "r2SCAN": {"vacuum_step_hafnia_less_silica_eV": 1.062, "slab_gap_eV": 3.098, "highest_filled_state_shares": {"O": 0.96, "Si": 0.0, "Hf": 0.02, "P": 0.01, "Li": 0.01}, "lowest_empty_state_shares": {"O": 0.71, "Si": 0.27, "Hf": 0.0, "P": 0.0, "Li": 0.01}, "threshold_shift_V": -2.165, "largest_force_left_eV_per_angstrom": 0.075, "dopants": {"Li": {"effective_coordination_number": 2.9, "oxygen_bond_angstrom": 1.905, "share_of_its_oxygens_on_Si": 0.18, "share_of_its_oxygens_on_Hf": 0.36}, "P": {"effective_coordination_number": 3.84, "oxygen_bond_angstrom": 1.537, "share_of_its_oxygens_on_Si": 0.12, "share_of_its_oxygens_on_Hf": 0.56}}, "Si_O_Si_bridges": 47, "oxygens_on_one_Si": 2, "O_O_bonds": 0}, "structure_from_the_learned_potentials": {"cell_angstrom": [10.5, 10.5, 29.0], "elements": "O Si O Si O O Si Si O Si O Si O O O O Si O O O O Si Si O O O Si O O O O O Si O O O O Si O O O O Si O O Si Si Si O O O Si O O Si O O O O O O Si Si O O O O O Si Si Si Si O O O O O Hf O Hf O Hf O O O O Hf O O O Hf O O O Hf Hf O O O O O Hf O O O Hf O O O O O Hf Hf Hf Hf Hf Hf O O Hf O O O O Hf Hf O Hf O O Hf O Hf O O O O Hf Hf Hf O O O O O P O O P O O O Li O O O O Li P O O Li P Li", "tags": "11000111100000111010100001100110101010001001010000001100100111111111110012121112111122121221121111122122122212211212212221221212222211112212121111111111111111111111", "positions_angstrom": [[2.316, 10.142, 12.762], [6.875, 2.285, 11.31], [5.775, 4.204, 5.579], [0.482, 7.724, 6.222], [7.397, 4.171, 7.589], [2.9, 3.537, 9.903], [5.727, 10.161, 11.082], [2.372, 8.545, 12.465], [6.607, 3.534, 12.331], [7.151, 4.893, 6.142], [1.87, 5.605, 8.458], [2.647, 4.184, 8.468], [4.549, 8.046, 6.48], [10.038, 4.964, 7.454], [6.927, 2.618, 9.706], [6.547, 5.282, 10.588], [6.204, 6.659, 9.864], [0.224, 9.252, 5.678], [7.579, 7.61, 9.748], [6.677, 8.81, 7.593], [5.713, 1.184, 11.6], [1.114, 0.074, 6.131], [10.056, 5.0, 5.823], [2.691, 8.866, 8.384], [0.391, 0.531, 7.499], [1.682, 4.747, 11.805], [2.921, 3.744, 11.491], [0.072, 7.45, 7.798], [1.223, 1.496, 5.35], [10.324, 5.928, 10.056], [0.375, 1.287, 12.094], [8.544, 4.627, 5.318], [2.851, 9.488, 9.864], [0.797, 4.043, 5.342], [2.752, 2.268, 12.16], [3.434, 2.932, 5.634], [6.927, 10.112, 9.98], [5.918, 7.465, 7.111], [4.088, 4.281, 7.733], [10.306, 6.548, 5.34], [3.767, 7.941, 12.995], [8.363, 1.619, 7.684], [0.286, 5.98, 8.478], [9.931, 3.576, 11.127], [2.669, 10.062, 6.184], [5.821, 4.903, 12.022], [9.507, 0.617, 8.306], [7.537, 9.067, 8.939], [5.611, 6.534, 8.404], [2.092, 7.518, 6.17], [8.942, 9.605, 8.411], [4.738, 3.371, 6.536], [8.283, 1.664, 11.784], [9.851, 1.284, 9.728], [7.131, 2.637, 8.074], [1.788, 3.089, 7.596], [10.039, 5.867, 12.63], [5.706, 2.26, 7.307], [6.842, 6.506, 6.174], [5.916, 6.286, 12.92], [4.386, 9.823, 10.25], [9.738, 1.949, 11.183], [5.203, 7.655, 12.352], [5.036, 7.315, 10.756], [4.252, 4.507, 11.959], [2.223, 8.349, 10.861], [5.994, 9.084, 12.286], [2.09, 0.383, 10.26], [1.908, 0.901, 11.813], [0.139, 4.985, 11.41], [1.808, 2.898, 5.958], [3.081, 8.616, 6.818], [4.92, 10.227, 16.478], [1.992, 8.979, 23.678], [9.035, 2.676, 19.712], [5.492, 8.977, 23.674], [5.658, 7.96, 19.799], [0.244, 6.818, 19.581], [9.044, 7.96, 19.927], [3.743, 2.579, 23.24], [3.789, 3.308, 18.151], [3.741, 1.691, 19.52], [3.317, 1.206, 15.228], [7.248, 2.923, 17.955], [3.745, 4.049, 21.849], [7.244, 4.048, 21.858], [5.675, 4.157, 18.285], [2.001, 6.536, 23.622], [2.449, 9.51, 16.251], [0.242, 4.052, 21.861], [7.242, 2.575, 23.244], [0.192, 5.438, 18.116], [5.405, 0.203, 19.764], [8.992, 6.535, 23.629], [3.77, 7.094, 19.633], [0.238, 1.547, 19.551], [1.972, 0.216, 20.018], [5.072, 4.976, 16.454], [3.064, 0.76, 17.758], [1.996, 3.728, 23.67], [7.246, 1.323, 21.658], [5.729, 9.22, 18.09], [3.751, 6.577, 21.664], [0.235, 1.326, 21.663], [1.888, 7.981, 19.856], [5.495, 5.166, 22.146], [0.24, 9.297, 21.864], [7.245, 6.575, 21.667], [9.911, 7.184, 14.782], [3.741, 9.297, 21.857], [8.99, 3.726, 23.678], [8.934, 4.168, 18.325], [2.015, 4.28, 18.31], [3.744, 7.828, 23.25], [1.832, 9.446, 18.35], [0.242, 7.831, 23.257], [8.992, 5.167, 22.154], [5.211, 7.422, 16.956], [5.494, 1.283, 23.61], [7.243, 7.827, 23.254], [3.741, 1.322, 21.658], [8.992, 0.167, 20.062], [7.245, 9.295, 21.859], [5.494, 6.533, 23.623], [9.034, 9.383, 18.465], [0.241, 2.579, 23.248], [5.528, 2.69, 19.802], [5.493, 10.411, 22.141], [0.244, 6.578, 21.672], [8.99, 8.978, 23.682], [1.991, 10.414, 22.146], [5.49, 3.725, 23.67], [7.312, 6.809, 19.538], [2.04, 5.46, 20.003], [9.493, 8.262, 12.423], [8.997, 5.4, 20.037], [1.991, 1.287, 23.614], [8.991, 10.415, 22.147], [7.208, 1.505, 19.484], [1.996, 5.168, 22.148], [1.572, 4.116, 16.181], [8.989, 1.284, 23.621], [3.35, 6.565, 15.41], [5.439, 5.45, 19.883], [0.239, 2.858, 17.742], [10.2, 7.319, 13.339], [7.37, 5.43, 18.065], [7.381, 0.112, 18.035], [4.284, 6.293, 16.535], [1.899, 2.758, 19.702], [0.305, 2.236, 15.154], [0.199, 8.169, 17.939], [2.108, 7.878, 15.306], [3.737, 8.805, 18.538], [9.474, 4.205, 16.19], [0.14, 0.193, 18.084], [3.345, 6.022, 17.875], [2.194, 2.526, 14.855], [0.234, 3.306, 16.173], [1.281, 7.669, 13.295], [7.498, 8.135, 17.952], [9.167, 7.436, 10.838], [3.473, 0.204, 16.307], [10.057, 6.12, 16.29]]}, "structure_after_r2SCAN": {"cell_angstrom": [10.5, 10.5, 29.0], "elements": "O Si O Si O O Si Si O Si O Si O O O O Si O O O O Si Si O O O Si O O O O O Si O O O O Si O O O O Si O O Si Si Si O O O Si O O Si O O O O O O Si Si O O O O O Si Si Si Si O O O O O Hf O Hf O Hf O O O O Hf O O O Hf O O O Hf Hf O O O O O Hf O O O Hf O O O O O Hf Hf Hf Hf Hf Hf O O Hf O O O O Hf Hf O Hf O O Hf O Hf O O O O Hf Hf Hf O O O O O P O O P O O O Li O O O O Li P O O Li P Li", "tags": "11000111100000111010100001100110101010001001010000001100100111111111110012121112111122121221121111122122122212211212212221221212222211112212121111111111111111111111", "positions_angstrom": [[2.354, 10.086, 12.745], [6.879, 2.263, 11.313], [5.775, 4.204, 5.579], [0.482, 7.724, 6.222], [7.397, 4.171, 7.589], [2.881, 3.538, 9.895], [5.694, 10.144, 11.094], [2.307, 8.482, 12.471], [6.623, 3.526, 12.31], [7.151, 4.893, 6.142], [1.87, 5.605, 8.458], [2.647, 4.184, 8.468], [4.549, 8.046, 6.48], [10.038, 4.964, 7.454], [6.931, 2.61, 9.7], [6.56, 5.295, 10.594], [6.191, 6.664, 9.869], [0.224, 9.252, 5.678], [7.57, 7.589, 9.702], [6.677, 8.81, 7.593], [5.708, 1.174, 11.588], [1.114, 0.074, 6.131], [10.056, 5.0, 5.823], [2.691, 8.866, 8.384], [0.391, 0.531, 7.499], [1.66, 4.705, 11.808], [2.918, 3.716, 11.492], [0.072, 7.45, 7.798], [1.223, 1.496, 5.35], [10.314, 5.877, 10.038], [0.386, 1.269, 12.119], [8.544, 4.627, 5.318], [2.842, 9.47, 9.878], [0.797, 4.043, 5.342], [2.781, 2.229, 12.108], [3.434, 2.932, 5.634], [6.917, 10.069, 10.009], [5.918, 7.465, 7.111], [4.088, 4.281, 7.733], [10.306, 6.548, 5.34], [3.664, 7.782, 12.993], [8.363, 1.619, 7.684], [0.286, 5.98, 8.478], [9.92, 3.532, 11.096], [2.669, 10.062, 6.184], [5.822, 4.887, 12.02], [9.507, 0.617, 8.306], [7.537, 9.067, 8.939], [5.611, 6.534, 8.404], [2.092, 7.518, 6.17], [8.942, 9.605, 8.411], [4.738, 3.371, 6.536], [8.28, 1.619, 11.771], [9.864, 1.256, 9.732], [7.131, 2.637, 8.074], [1.788, 3.089, 7.596], [9.943, 5.82, 12.575], [5.706, 2.26, 7.307], [6.842, 6.506, 6.174], [5.892, 6.268, 12.917], [4.384, 9.83, 10.208], [9.742, 1.907, 11.197], [5.129, 7.618, 12.369], [5.02, 7.313, 10.754], [4.259, 4.488, 11.906], [2.242, 8.308, 10.848], [5.869, 9.078, 12.32], [2.062, 0.35, 10.274], [1.923, 0.866, 11.84], [0.122, 4.936, 11.406], [1.808, 2.898, 5.958], [3.081, 8.616, 6.818], [3.669, 10.281, 16.373], [0.731, 9.055, 23.606], [7.79, 2.771, 19.617], [4.231, 9.053, 23.602], [4.404, 8.049, 19.72], [-1.01, 6.901, 19.516], [7.794, 8.053, 19.859], [2.482, 2.656, 23.168], [2.534, 3.377, 18.088], [2.493, 1.769, 19.467], [2.09, 1.306, 15.154], [5.992, 2.999, 17.879], [2.484, 4.125, 21.777], [5.984, 4.124, 21.786], [4.419, 4.23, 18.232], [0.74, 6.612, 23.55], [1.191, 9.629, 16.163], [-1.019, 4.128, 21.79], [5.981, 2.651, 23.173], [-1.038, 5.508, 18.058], [4.13, 0.288, 19.662], [7.731, 6.611, 23.558], [2.514, 7.169, 19.567], [-1.023, 1.622, 19.491], [0.731, 0.3, 19.935], [3.841, 5.023, 16.372], [1.835, 0.848, 17.68], [0.735, 3.804, 23.598], [5.985, 1.399, 21.586], [4.48, 9.294, 18.015], [2.49, 6.654, 21.592], [-1.026, 1.402, 21.592], [0.632, 8.071, 19.789], [4.234, 5.243, 22.074], [-1.021, 9.374, 21.792], [5.984, 6.652, 21.595], [9.695, 7.226, 14.666], [2.48, 9.373, 21.785], [7.729, 3.803, 23.606], [7.674, 4.262, 18.238], [0.769, 4.348, 18.268], [2.483, 7.905, 23.179], [0.585, 9.523, 18.288], [-1.019, 7.907, 23.186], [7.731, 5.244, 22.082], [4.007, 7.467, 16.896], [4.233, 1.36, 23.538], [5.982, 7.904, 23.182], [2.48, 1.399, 21.586], [7.732, 0.258, 19.983], [5.984, 9.371, 21.788], [4.233, 6.609, 23.552], [7.783, 9.459, 18.398], [-1.02, 2.656, 23.176], [4.282, 2.775, 19.744], [4.232, 10.487, 22.069], [-1.016, 6.654, 21.6], [7.729, 9.055, 23.61], [0.73, 10.491, 22.075], [4.229, 3.802, 23.599], [6.058, 6.893, 19.469], [0.806, 5.549, 19.923], [9.197, 8.156, 12.288], [7.746, 5.487, 19.946], [0.73, 1.364, 23.543], [7.73, 10.491, 22.076], [5.96, 1.588, 19.411], [0.734, 5.244, 22.076], [0.322, 4.23, 16.113], [7.728, 1.361, 23.549], [2.183, 6.65, 15.316], [4.168, 5.536, 19.809], [-1.015, 2.927, 17.636], [9.999, 7.314, 13.219], [6.102, 5.505, 18.002], [6.125, 0.188, 17.972], [3.073, 6.349, 16.47], [0.626, 2.84, 19.638], [-0.903, 2.358, 15.052], [-1.043, 8.233, 17.852], [0.944, 7.973, 15.379], [2.482, 8.857, 18.433], [8.242, 4.315, 16.089], [-1.108, 0.271, 18.021], [2.112, 6.086, 17.784], [1.012, 2.699, 14.975], [-1.013, 3.403, 16.094], [1.028, 7.754, 13.12], [6.258, 8.208, 17.877], [9.028, 7.191, 10.797], [2.232, 0.297, 16.237], [9.24, 6.174, 16.224]]}, "run_times": ["melt and quench of 2 cells with the learned potential PET-MAD, 64 runs (164 atoms): 2,331 to 5,961 s each on 4 vCPUs (AMD EPYC, Intel Xeon).", "r²SCAN relaxation, 128 runs (164 atoms): 110 to 1,378 s each on 16 vCPUs (AMD EPYC, Intel Xeon).", "HSE06 single point, 4 runs (164 atoms): 411 to 694 s each on 16 vCPUs (AMD EPYC, Intel Xeon)."]}